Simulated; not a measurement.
{"formula": "Sr2SnS4", "space_group": "Ama2", "property": "point defect", "of": {"defect": "Sb on Sn's site"}, "method": {"name": "HSE06 supercell at one k-point, with the atoms held where r²SCAN+rVV10 left them after a search in PBEsol, and corrected for its size", "program": "VASP 6.6.1, with our DFT code for the band gap and the permittivities, and pydefect 0.10.1 for the correction"}, "notes": ["Charges from +1 to −1 were calculated, in a supercell of 56 atoms whose images lie 12.3 Å apart. There, at one mean-value k-point, away from Γ, VASP relaxed twelve defect structures with PBEsol, and then, with r²SCAN+rVV10, the best at each charge that the defect held. A relaxation stops, often at its first step in the second functional, once it is predicted to gain under 4 meV more in the first or 8 meV in the second, and that gain is counted. One that runs out of steps may have up to 50 meV left. The size correction (after Kumagai and Oba) uses a static permittivity of 10.5 to 11.2 by axis.", "Only the nearest neighbours are listed, so longer bonds may be left out.", "The remaining notes are on the crystal's structure and ground state.", "The gap in r²SCAN+rVV10 is typically 20 to 30% too narrow, by our tests."], "caution": "Some of these results are doubtful; see the notes after them.", "structure": {"cell": {"a": 9.981, "b": 10.312, "c": 7.269}, "sites": [["Sr", "4a", 0, 0, 0], ["Sr", "4b", 0.25, 0.1912, 0.4607], ["Sn", "4b", 0.25, 0.2773, 0.9725], ["S", "4b", 0.25, 0.0701, 0.8145], ["S", "4b", 0.25, 0.4396, 0.7378], ["S", "8c", 0.0546, 0.2742, 0.1646]], "relaxed_in": "r²SCAN+rVV10", "starting_structure": "a measured one from the Crystallography Open Database"}, "values": {"host_band_gap_eV": 3.61, "stable_charges": [1, -1], "further_charges_may_be_stable": true, "transition_levels": [{"charges": "+1/-1", "above_valence_band_eV": 2.27, "below_conduction_band_eV": 1.33}]}, "ground_state": {"method": "r²SCAN+rVV10", "program": "our DFT code", "energy_above_hull_meV_per_atom": 20, "magnetic_order": "none"}, "notes_on_the_results": {"notes": ["VASP then ran HSE06 on three of the defect's structures and on the perfect cell, with the atoms held. Those are the states that were stable in r²SCAN or might become so, and the hybrid hasn't tested any other charge. The valence-band top is the perfect cell's highest level, moved by r²SCAN's step from its k-point to the true top, and the gap of 3.6 eV is HSE06's by our DFT code. These values leave out spin–orbit coupling, which narrows the ground state's gap by 0.02 eV.", "As the Fermi level rises through the gap, the defect's charge goes from +1 to −1. (+1/−1) lies 2.27 eV above the valence-band top and 1.33 eV below the conduction-band bottom. It takes more than one electron at once, but there the charge 0 lies 0.09 eV higher, so near that a negative U isn't shown.", "Counting from the valence-band top, the study from r²SCAN+rVV10's energies, in the same gap, has (+1/−1) at 2.15 eV.", "At a charge of +1, it has 4 S at 2.35 to 2.37 Å, where Sn had 4 S at 2.39 to 2.43 Å. At a charge of −1, it has 3 S at 2.45 Å, where Sn had 4 S at 2.39 to 2.43 Å (of which 1 S is now 3.31 Å away), and one S atom has moved 1.0 Å away from the defect's site.", "HSE06 often makes so wide a gap too narrow, by a few tenths of an eV or, in the widest, by over 2 eV, so levels may lie further from one edge or both than is given, and one just inside the true gap may be missed."], "on_the_method": {"known_error": "Twenty donors' levels were 0.13 eV from measured ones on average, but the eight deeper than 0.1 eV were 0.3 off and the worst 1.2."}}, "run_times": {"this_property": ["Our DFT code, r²SCAN single point, 2 runs (14 atoms): 14 s (32 k-points) and 26 s (108 k-points) on 4 vCPUs (AMD EPYC).", "Our DFT code, r²SCAN single point with band energies (14 atoms, 32 k-points, bands at 55 k-points): 16 s on 16 vCPUs (AMD EPYC).", "Our DFT code, r²SCAN single point with band energies (14 atoms, 32 k-points, bands at 15 k-points): 21 s on 4 vCPUs (AMD EPYC).", "Our DFT code, HSE06 single point with band energies (14 atoms, 18 k-points, bands at 2 k-points): 54 s on 16 vCPUs (AMD EPYC).", "Our DFT code, r²SCAN single point with band energies (14 atoms, 63 k-points, bands at 4 k-points): 15 s on 4 vCPUs (AMD EPYC).", "Our DFT code, r²SCAN DFPT Γ-point phonons, permittivity and Born charges with their ground state (14 atoms, 32 k-points, further k-points of its own for the field's response): 35 s on 16 vCPUs (AMD EPYC).", "pydefect, finite-size charge corrections, 13 runs: 2 to 3 s each on 4 vCPUs, summing to 27 s.", "Its runs, timed or not, include those on the perfect crystal, and the semilocal search for the defect's structures."]}}